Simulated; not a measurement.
{"formula": "K2PaTeO6", "space_group": "P4mm", "property": "relaxed structure and formation energy", "method": {"name": "r²SCAN", "program": "dft", "known_error": "On compounds of Pa to Cm in our tests, with or without rVV10, it missed over 50 measured formation enthalpies by 0.07 to 0.08 eV per atom and 147 volumes by 2.2% on average. Its competing phases and elements may have used any of our builds. Put on one zero, their energies agreed within 0.13 meV per atom in nine of ten, but about one magnetic run in fifty ended in another state."}, "notes": ["A learned potential took the relaxation's first steps, and DFT finished it. No distortion of lower symmetry was looked for, except any that an order of spins or orbitals brings, so the crystal may be unstable against one.", "The values with spin–orbit coupling rest on a further run, with no atom moved. All the others leave it out. With Pa to Cm we haven't tested the coupling's effect on the formation energy against measurement, and it can differ much between functionals and between programs.", "The hull is built from a list of measured and predicted phases of these elements, in the same method. Most of those were relaxed by a learned potential and then loosely by DFT, which in a few left the potential's cell as it was.", "In our tests the cohesive energies of Th to Cm missed by up to 1 eV per atom.", "The states at the Fermi level are averaged over about 0.1 eV.", "A label such as O1 counts that element's sites, in the structure's order.", "The formation energy is relative to bcc K, tetragonal Pa, trigonal Te and O₂ molecules.", "Our list of phases has no other structure of this formula, so none was compared.", "Few compounds of Pa have been made, so a missing competing phase is likelier than usual.", "Protactinium has no stable isotope, so this crystal is radioactive."], "caution": "Some of these results are doubtful; see the notes after them.", "values": {"formation_energy_eV_per_atom": -2.344, "energy_above_hull_meV_per_atom": 64, "cohesive_energy_eV_per_atom": 5.08, "band_gap_eV": 0.0, "states_at_fermi_level_per_eV_per_atom": 0.14, "unenhanced_sommerfeld_coefficient_mJ_per_K2_per_mol_of_atoms": 0.33, "density_g_per_cm3": 5.8, "volume_Å3_per_atom": 15.24, "magnetic_order": "none", "formation_energy_with_spin_orbit_eV_per_atom": -2.348, "band_gap_with_spin_orbit_eV": 0.0, "states_at_fermi_level_with_spin_orbit_per_eV_per_atom": 0.15, "dimensions_of_bonding": 3, "is_polar": true, "nearest_neighbours_Å": {"Te–O": 1.92, "Pa–O": 2.15, "K–O": 2.98}, "neighbours": {"K": "12 O (4 at 2.98, 4 at 2.99 and 4 at 3.03 Å) [KO₁₂ cuboctahedron]", "Pa": "6 O (2 at 2.15 and 4 at 2.17 Å) [PaO₆ octahedron]", "Te": "6 O (1 at 1.92, 4 at 2.04 and 1 at 2.38 Å)", "O1": "2 Pa at 2.15 Å (180° apart) and 4 K at 2.98 Å", "O2": "2 Te at 1.92 and 2.38 Å (180° apart) and 4 K at 2.98 Å", "O3": "1 Te at 2.04 Å, 1 Pa at 2.17 Å and 4 K (2 at 2.99 and 2 at 3.03 Å)"}, "shortest_distances_of_other_pairs_Å": {"K–Pa": 3.66}, "lowest_mixture_of_other_formulas": [{"formula": "K2Pa4O11", "space_group": "R-3c", "share_of_atoms": 0.425, "formation_energy_eV_per_atom": -3.594, "structure_is_by_analogy": true}, {"formula": "K2TeO4", "space_group": "C2/c", "share_of_atoms": 0.35, "formation_energy_eV_per_atom": -1.558, "structure_is_from": "our own calculations"}, {"formula": "K2Te2O5", "space_group": "P2_1/c", "share_of_atoms": 0.225, "formation_energy_eV_per_atom": -1.487, "structure_is_from": "the Materials Project"}], "energy_above_that_mixture_meV_per_atom": 64}, "structure": {"cell": {"a": 5.954, "c": 4.3}, "sites": [["K", "2c", 0.5, 0, 0], ["Pa", "1a", 0, 0, 0.4941], ["Te", "1b", 0.5, 0.5, 0.5148], ["O", "1a", 0, 0, 0.9944], ["O", "1b", 0.5, 0.5, 0.9623], ["O", "4d", 0.2574, 0.2574, 0.4939]], "relaxed_in": "r²SCAN", "before_relaxation": {"source": "a calculated one from the Alexandria database", "space_group": "P4mm", "cell": {"a": 6.011, "c": 4.33}, "sites": [["K", "2c", 0.5, 0, 0], ["Pa", "1a", 0, 0, 0.4941], ["Te", "1b", 0.5, 0.5, 0.515], ["O", "1a", 0, 0, 0.9946], ["O", "1b", 0.5, 0.5, 0.9669], ["O", "4d", 0.2562, 0.2562, 0.494]]}}, "notes_on_the_results": {"notes": ["Through its 6 O, Pa shares corners with 2 Pa (Pa–O–Pa 180°) and 4 Te. Through its 6 O, Te shares corners with 4 Pa and 2 Te (Te–O–Te 180°). That count leaves out K.", "No moments survive from a start with parallel spins.", "By the formula's charges, its Te has a partly filled s shell, so in the real crystal those ions may split into two valences and open a gap. In our tests BaBiO₃, SrBiO₃ and BiO₂ were metals with one Bi site, but had gaps in lower forms with two."]}, "run_times": {"relaxation_and_ground_state": ["The learned potential PET-MAD, first guess at the structure, which DFT may not use (10 atoms): 8 s on 4 vCPUs (AMD EPYC).", "r²SCAN single point, 3 runs (10 atoms): from 8 s (175 k-points, light settings) to 19 s (175 k-points, spin-polarised, light settings) on 4 vCPUs (Intel Xeon), summing to 43 s.", "r²SCAN relaxation (10 atoms, 250 k-points, 7 steps): 46 s on 4 vCPUs (Intel Xeon).", "r²SCAN relaxation (10 atoms, 588 k-points, 4 steps): 24 s on 16 vCPUs (Intel Xeon).", "r²SCAN single point with band energies (10 atoms, 300 k-points, bands at 140 k-points): 10 s on 16 vCPUs (Intel Xeon).", "r²SCAN single point with density of states (10 atoms, 175 k-points, 1,400-point k-mesh for the density of states): 26 s on 4 vCPUs (Intel Xeon).", "r²SCAN+SOC single point with density of states (10 atoms, 175 k-points, 1,400-point k-mesh for the density of states): 34 s on 16 vCPUs (Intel Xeon).", "Together these used 26 vCPU-minutes."]}}